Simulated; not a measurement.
{"formula": "Ca3PdPt6B2", "space_group": "R-3m", "property": "Bader charges", "method": {"name": "r²SCAN, with Bader's analysis of the density", "program": "our DFT code", "known_error": "In our tests on over 100 crystals, our DFT code's and VASP's mean charges of an element differed by 0.01 e in the median, and by about 0.3 e at most, in perchlorates, where our DFT code's match a calculation with all the electrons."}, "notes": ["A Bader charge is not an oxidation state: in a salt it's usually smaller, and in an alloy it also counts how the atoms share the space.", "Our own script averages the atoms' charges, and gives any maximum of the density on a bond between two like atoms of a non-metal or metalloid to those atoms.", "Electrons between the atoms, as in an electride, count as an atom's unless the density has a maximum there.", "The values leave out spin–orbit coupling."], "values": {"mean_charges_e": {"Ca": 1.42, "Pd": -0.51, "Pt": -0.74, "B": 0.35}, "mean_basin_volumes_Å3": {"Ca": 13.1, "Pd": 20.6, "Pt": 20.9, "B": 6.3}}, "structure": {"cell": {"a": 5.494, "c": 22.721}, "sites": [["Ca", "3a", 0, 0, 0], ["Ca", "6c", 0, 0, 0.1434], ["Pd", "3b", 0, 0, 0.5], ["Pt", "18h", 0.1663, 0.8337, 0.3993], ["B", "6c", 0, 0, 0.3322]], "relaxed_in": "r²SCAN", "starting_structure": "a calculated one from the Open Quantum Materials Database"}, "ground_state": {"method": "r²SCAN", "program": "our DFT code", "energy_above_hull_meV_per_atom": 0, "magnetic_order": "none"}, "run_times": {"this_property": ["Our DFT code, r²SCAN single point with Bader charges (12 atoms, 500 k-points): 35 s on 4 vCPUs (AMD EPYC)."]}}